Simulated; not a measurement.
{"formula": "Sb4Te3Se3", "space_group": "Cm", "property": "phonon spectrum", "method": {"name": "harmonic phonons by finite displacements in r²SCAN+rVV10", "program": "The DFT code for the forces and phonopy 4.13 for the interpolation, with our own scripts for the force constants and sums", "known_error": "In our tests of r²SCAN on insulators without moments, the highest optical frequency at Γ, without any longitudinal shift, was typically 1.3% from the measured one (91 crystals) and the entropy at 298 K 1.2% (62), with nine in ten within about 6 and 4%, but one soft polar mode was 30% too low."}, "notes": ["The force constants are from frozen waves at 6 distinct wavevectors, on a superlattice that is at least 8 Å across. The softest waves were calculated again with more k-points.", "The band gap in r²SCAN+rVV10 is too small for Born charges, so the LO–TO splitting is left out near Γ, and the top of each band of modes may be too low. So may the highest frequency, and any gap between the bands may be too wide or not be real.", "The sums over the modes are given whether or not the crystal survives to each temperature, and leave out anharmonicity and thermal expansion.", "An instability between the calculated wavevectors could be missed, as could a weak one to a uniform strain.", "The Debye temperature is that of a Debye spectrum with the same mean frequency, and can lie far from the usual one, which rests on the sound waves.", "Wavevectors q are in the reciprocal axes of the conventional cell.", "The values leave out spin–orbit coupling.", "The remaining notes are on the crystal's structure and ground state.", "Without spin–orbit coupling, a narrow gap in r²SCAN+rVV10 of a compound of Sb, Te, Hg or Tl can be too wide as well as too narrow.", "With spin–orbit coupling a gap in r²SCAN+rVV10 is usually too narrow, so it needn't be nearer the real one than the gap without."], "caution": "Some of these results are doubtful; see the notes after them.", "values": {"has_imaginary_modes": false, "highest_frequency_cm-1": 192, "optical_frequencies_at_gamma_cm-1": [42, 42, 45, 50, 60, 62, 70, 71, 73, 75, 82, 83, 90, 110, 113, 117, 120, 121, 122, 125, 128, 139, 140, 146, 171, 173, 190], "frequencies_at_zone_boundary_cm-1": {"q = (1, 0, 0)": [16, 16, 27, 42, 43, 44, 53, 59, 61, 67, 73, 76, 79, 86, 94, 96, 106, 114, 118, 118, 120, 123, 127, 128, 139, 143, 150, 171, 187, 191], "q = (1/2, 1/2, 0)": [32, 49, 51, 53, 58, 64, 68, 69, 70, 74, 74, 77, 79, 83, 87, 92, 108, 109, 122, 122, 123, 124, 129, 129, 133, 139, 142, 150, 155, 156], "q = (1/2, 1/2, 1/2)": [33, 44, 54, 56, 57, 60, 62, 65, 66, 75, 78, 81, 82, 85, 89, 95, 105, 111, 115, 116, 118, 119, 121, 125, 131, 134, 145, 152, 171, 175], "q = (1, 0, 1/2)": [33, 36, 37, 38, 46, 49, 51, 55, 67, 68, 72, 76, 78, 78, 83, 84, 112, 112, 114, 118, 122, 128, 132, 137, 143, 150, 154, 165, 169, 172], "q = (0, 0, 1/2)": [36, 38, 40, 42, 47, 51, 52, 53, 64, 70, 72, 73, 75, 78, 85, 95, 109, 111, 115, 120, 123, 128, 134, 138, 142, 152, 157, 167, 169, 174]}, "dispersion_cm-1": {"(ζ, 0, 0)": {"ζ = 0": [0, 0, 0, 42, 42, 45, 50, 60, 62, 70, 71, 73, 75, 82, 83, 90, 110, 113, 117, 120, 121, 122, 125, 128, 139, 140, 146, 171, 173, 190], "ζ = 1/2*": [12, 12, 19, 42, 43, 44, 51, 61, 61, 70, 71, 75, 77, 84, 88, 91, 108, 113, 118, 119, 121, 122, 126, 129, 139, 141, 148, 171, 178, 192], "ζ = 1": [16, 16, 27, 42, 43, 44, 53, 59, 61, 67, 73, 76, 79, 86, 94, 96, 106, 114, 118, 118, 120, 123, 127, 128, 139, 143, 150, 171, 187, 191]}, "(0, ζ, 0)": {"ζ = 0": [0, 0, 0, 42, 42, 45, 50, 60, 62, 70, 71, 73, 75, 82, 83, 90, 110, 113, 117, 120, 121, 122, 125, 128, 139, 140, 146, 171, 173, 190], "ζ = 1/2*": [32, 48, 51, 53, 58, 64, 68, 69, 71, 74, 75, 77, 80, 82, 88, 93, 108, 109, 122, 123, 123, 124, 129, 130, 133, 138, 142, 149, 155, 156], "ζ = 1": [16, 16, 27, 42, 43, 44, 53, 59, 61, 67, 73, 76, 79, 86, 94, 96, 106, 114, 118, 118, 120, 123, 127, 128, 139, 143, 150, 171, 187, 191]}, "(0, 0, ζ)": {"ζ = 0": [0, 0, 0, 42, 42, 45, 50, 60, 62, 70, 71, 73, 75, 82, 83, 90, 110, 113, 117, 120, 121, 122, 125, 128, 139, 140, 146, 171, 173, 190], "ζ = 1/4*": [14, 23, 35, 43, 45, 49, 55, 57, 57, 66, 70, 74, 83, 88, 89, 100, 104, 110, 115, 116, 123, 123, 129, 130, 138, 141, 150, 168, 178, 183], "ζ = 1/2": [36, 38, 40, 42, 47, 51, 52, 53, 64, 70, 72, 73, 75, 78, 85, 95, 109, 111, 115, 120, 123, 128, 134, 138, 142, 152, 157, 167, 169, 174]}}, "density_of_states": {"bin_width_cm-1": 10, "percent_of_modes": [0, 1, 2, 5, 6, 7, 8, 9, 8, 6, 7, 10, 11, 6, 4, 4, 4, 2, 1, 0]}, "mean_frequency_cm-1": 97, "mean_frequency_by_element_cm-1": {"Sb": 91, "Te": 93, "Se": 109}, "debye_temperature_of_the_mean_frequency_K": 186, "widest_gap_cm-1": 0, "zero_point_energy_meV_per_atom": 18.1, "vibrational_free_energy_meV_per_atom": {"50 K": 16, "100 K": 8, "200 K": -23, "298 K": -65, "600 K": -241, "1000 K": -534}, "vibrational_entropy_J_per_K_mol_atoms": {"50 K": 9.0, "100 K": 21.3, "200 K": 37.0, "298 K": 46.6, "600 K": 63.9, "1000 K": 76.6}, "isochoric_heat_capacity_J_per_K_mol_atoms": {"50 K": 13.8, "100 K": 20.9, "200 K": 23.8, "298 K": 24.4, "600 K": 24.8, "1000 K": 24.9}, "isochoric_specific_heat_at_298_K_J_per_g_K": 0.221, "mean_on_site_force_constant_N_per_m": {"Sb": 74, "Te": 75, "Se": 60}, "rms_displacement_along_one_axis_at_298_K_Å": null, "rms_displacement_along_one_axis_at_0_K_Å": null, "rms_displacement_by_axis_at_298_K_Å": null}, "structure": {"cell": {"a": 20.249, "b": 4.159, "c": 7.199, "beta": 96.97}, "sites": [["Sb", "2a", 0, 0, 0], ["Sb", "2a", 0.18, 0, 0.3885], ["Sb", "2a", 0.4971, 0, 0.4998], ["Sb", "2a", 0.6774, 0, 0.8991], ["Te", "2a", 0.4119, 0, 0.807], ["Te", "2a", 0.7654, 0, 0.5897], ["Te", "2a", 0.9111, 0, 0.3008], ["Se", "2a", 0.0897, 0, 0.6987], ["Se", "2a", 0.253, 0, 0.088], ["Se", "2a", 0.5885, 0, 0.1969]], "relaxed_in": "r²SCAN+rVV10", "starting_structure": "a calculated one from the Materials Project"}, "ground_state": {"method": "r²SCAN+rVV10", "program": "dft", "energy_above_hull_meV_per_atom": 3, "magnetic_order": "none"}, "notes_on_the_results": {"notes": ["With so small a gap the electrons are smeared by 0.15 eV, as a metal's are, which can put some of them across it.", "No mode is imaginary at the wavevectors that were calculated. Between them the interpolation dips to 13i cm⁻¹ in a few modes, which is probably its own error. Calculated directly at q = (2/5, 0, −1/5), where it gave 13i, the lowest mode is 15 cm⁻¹.", "The zone's boundary is listed only where a wave doubles the cell. The softest mode there has 54% of its kinetic energy on Sb, 28% on Te and 18% on Se, and moves the atoms mostly along c. Sb moves furthest.", "The spectrum has no gap wider than 6 cm⁻¹.", "The displacements are unsettled and may be far off, and the sums at 50 to 200 K are less sure than the rest, since they rest on the longest waves, which the interpolation makes too soft.", "The dispersion's lines are in the reciprocal axes of the conventional cell, and run from Γ up to the wave that doubles the primitive cell. A point with * is interpolated, which is least sure for the lowest branches, and can make a real mode imaginary. On a superlattice under 10 Å across, a low mode with * can be off by half or more, as one was in our test of HfVGe. Here the interpolation may well make the lowest modes too soft. Without the LO–TO splitting, its longitudinal modes may be too low at ζ = 0, and any interpolated point is less sure."]}, "run_times": {"this_property": ["r²SCAN+rVV10 single point, 211 runs: from 16 s (10 atoms, 216 k-points) to 3.8 min (50 atoms, 48 k-points) on 16 vCPUs (AMD EPYC), summing to 4.1 h.", "phonopy, phonon spectrum and thermal properties from given force constants (10 atoms): 2 s on 4 vCPUs (AMD EPYC).", "phonopy, phonon density of states from given force constants (10 atoms): 1 s on 4 vCPUs (AMD EPYC).", "phonopy, phonon dispersion from given force constants (10 atoms): 2 s on 4 vCPUs (AMD EPYC).", "Together these used 66 vCPU-hours."]}}